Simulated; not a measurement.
{"formula": "YbAgAuSi2", "space_group": "I-4m2", "property": "Mössbauer parameters", "of": {"nucleus": "197Au"}, "method": {"name": "r²SCAN", "program": "dft", "known_error": "Those of linear gold(I) were 11 to 38% too small, and those of square-planar gold(III) up to 1.9 mm/s off, most of all where the measured one is near zero."}, "notes": ["Spin–orbit coupling is left out, which can move the gradients at and beside Yb and Au. In our tests it moved some heavy elements' by next to nothing, and Bi's in Bi₂Se₃ by over half.", "The line was fitted to shifts from −1.47 to +2.45 mm/s, so one outside that range may be further off.", "The remaining notes are on the crystal's structure and ground state.", "r²SCAN binds trivalent Yb too weakly, by about 0.6 eV for each Yb atom beyond its usual error, and divalent YbCl₂ by 0.4, in our tests against measurement. It also puts Yb's filled 4f levels too high, which narrows the gap of a compound of divalent Yb or closes it."], "caution": "The crystal's structure or ground state is in some doubt; see the notes after the results.", "structure": {"cell": {"a": 4.212, "c": 10.382}, "sites": [["Yb", "2a", 0, 0, 0], ["Ag", "2c", 0, 0.5, 0.25], ["Au", "2d", 0, 0.5, 0.75], ["Si", "4e", 0, 0, 0.3904]], "relaxed_in": "r²SCAN", "starting_structure": "a calculated one from the Open Quantum Materials Database"}, "values": {"sites": {"Au": {"isomer_shift_mm_per_s": null, "quadrupole_splitting_mm_per_s": -0.77, "Vzz_1e21_V_per_m2": -7.28, "asymmetry": 0, "Vzz_axis": "along c"}}}, "ground_state": {"method": "r²SCAN", "program": "dft", "energy_above_hull_meV_per_atom": 23, "magnetic_order": "none"}, "notes_on_the_results": {"notes": ["The parameters are for atoms at rest. Velocities are for the γ ray of 77.3 keV. The splitting has the sign of eQVzz, for the ground level's tabulated quadrupole moment Q of +547 mb (Stone, IAEA, INDC(NDS)-0833, 2021).", "At Au the isomer shift comes out as +2.51 mm/s.", "By Löwdin's projections in the DFT code, Au's d orbitals hold 9.58 electrons, and dxy + dx²−y² − (dxz + dyz)/2 − dz² is +0.03, with z along the axis of Vzz. These counts move charge from anions to cations, so they compare only between sites with like neighbours, and to about 0.03 electron. A positive imbalance makes Vzz more positive, but uneven p orbitals, which aren't counted, often outweigh it.", "The isomer shift is against a source in Pt, from the density at the nucleus by a straight line that is fitted to the measured shifts of 12 sites. It misses those by nearly a fifth of their range, so the shift isn't given as a value.", "The remaining notes are on the crystal's structure and ground state.", "Spin–orbit coupling takes the ground state's density of states at the Fermi level from 0.42 to 0.72 per eV per atom. So large a change may come from a sharp peak, and is then unreliable."]}, "run_times": {"this_property": ["r²SCAN single point with electric field gradients (5 atoms, 4,608 k-points): 46 s on 4 vCPUs (Intel Xeon).", "r²SCAN single point with electric field gradients on a coarser k-mesh as a check (5 atoms, 1,944 k-points): 44 s on 4 vCPUs (Intel Xeon).", "r²SCAN single point (5 atoms, 972 k-points): 47 s on 4 vCPUs (Intel Xeon).", "Together these used 9.1 vCPU-minutes."]}}